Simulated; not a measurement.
{"formula": "CaMg3Ni", "space_group": "Cmmm", "property": "Bader charges", "method": {"name": "r²SCAN, with Bader's analysis of the density", "program": "our DFT code", "known_error": "In our tests on over 100 crystals, our DFT code's and VASP's mean charges of an element differed by 0.01 e in the median, and by about 0.3 e at most, in perchlorates, where our DFT code's match a calculation with all the electrons."}, "notes": ["Sites are numbered by element in the order of the structure's list, and are given only where an element's atoms differ by 0.05 e or more.", "A Bader charge is not an oxidation state: in a salt it's usually smaller, and in an alloy it also counts how the atoms share the space.", "Our own script averages the atoms' charges, and gives any maximum of the density on a bond between two like atoms of a non-metal or metalloid to those atoms.", "Electrons between the atoms, as in an electride, count as an atom's unless the density has a maximum there."], "values": {"mean_charges_e": {"Ca": 1.27, "Mg": 0.75, "Ni": -3.52}, "charges_of_unlike_sites_e": {"Mg1": 1.15, "Mg2": 1.34, "Mg3": 0.5}, "mean_basin_volumes_Å3": {"Ca": 16.6, "Mg": 16.4, "Ni": 45.1}}, "structure": {"cell": {"a": 8.453, "b": 12.591, "c": 4.172}, "sites": [["Ca", "4i", 0, 0.2957, 0], ["Mg", "2a", 0, 0, 0], ["Mg", "2c", 0.5, 0, 0.5], ["Mg", "8q", 0.199, 0.1201, 0.5], ["Ni", "4g", 0.3161, 0, 0]], "relaxed_in": "r²SCAN", "starting_structure": "a calculated one from the Alexandria database"}, "ground_state": {"method": "r²SCAN", "program": "our DFT code", "energy_above_hull_meV_per_atom": 43, "magnetic_order": "none"}, "run_times": {"this_property": ["Our DFT code, r²SCAN single point with Bader charges (10 atoms, 384 k-points): 37 s on 4 vCPUs (AMD EPYC)."]}}